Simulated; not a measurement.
{"formula": "Yb2P2O7", "space_group": "C2/m", "property": "orbital make-up of the electronic states", "method": {"name": "r²SCAN, with Löwdin's projections of the states", "program": "our DFT code", "known_error": "In our tests on 61 crystals, our DFT code and VASP agreed within 0.05 eV on a centre and 1 point on a share nine times in ten, but another choice of orbitals often changes a share by 10 to 60% of itself, and typically moves a centre by 0.1 eV, or by 0.3 for an early metal's d and 0.7 for a metal's p."}, "notes": ["Our DFT code projects the states on free atoms' orbitals, made orthogonal by Löwdin's method, and our own script averages over energy, so counts and shares are approximate.", "A shell's centre is the mean energy of the middle 80% of its filled states, over all its element's atoms, and its marks are the means around their 10% and 90% points. Its count includes its share of the bonds, so a formally empty shell has one too.", "Energies are from the valence-band top, and states are counted down to −12 eV. A shell may have gaps between its marks, so its centre is a mean and needn't be a level. Weight in a distant band can pull a mark far out, and the centre too.", "The shares of the highest filled and the lowest empty state are means over any states that are degenerate with them. Those within 0.3 eV can differ, since a flatter band nearby can outweigh that state.", "The d shell of Yb is wide enough to take in part of the neighbours' states, so its weight in the filled states can be too high.", "These states are calculated without spin–orbit coupling, which would split Yb 4f, and could mix or swap the make-up of the band edges.", "The remaining notes are on the crystal's structure and ground state.", "r²SCAN binds trivalent Yb too weakly, by about 0.6 eV for each Yb atom beyond its usual error, and divalent YbCl₂ by 0.4, in our tests against measurement.", "r²SCAN puts ytterbium's filled 4f states too high, so the real gap may be much wider than r²SCAN's.", "With spin–orbit coupling a gap in r²SCAN is usually too narrow, so it needn't be nearer the real one than the gap without."], "caution": "Some of these results are doubtful; see the notes after them.", "values": {"filled_shells": {"Yb 5d": {"electrons_per_atom": 0.8, "centre_eV": -8.38, "lower_mark_eV": -10.9, "upper_mark_eV": -4.9}, "Yb 4f": {"electrons_per_atom": 13.9, "centre_eV": -0.1, "lower_mark_eV": -0.2, "upper_mark_eV": 0.0}, "P 3p": {"electrons_per_atom": 0.9, "centre_eV": -10.23, "lower_mark_eV": -11.4, "upper_mark_eV": -7.8}, "O 2p": {"electrons_per_atom": 4.7, "centre_eV": -7.95, "lower_mark_eV": -10.7, "upper_mark_eV": -6.0}}, "shares_within_0.3_eV_of_the_valence_band_top_percent": {"Yb 4f": 99}, "shares_within_0.3_eV_of_the_conduction_band_bottom_percent": {"Yb 4f": 18, "Yb 5d": 5, "O 2p": 2, "P 3p": 1, "the rest": 73}, "shares_of_the_highest_filled_state_percent": {"Yb 4f": 98, "O 2p": 1}, "shares_of_the_lowest_empty_state_percent": {"Yb 4f": 37, "Yb 5d": 3, "P 3p": 1, "O 2p": 1, "the rest": 59}}, "structure": {"cell": {"a": 6.892, "b": 9.234, "c": 4.688, "beta": 100.58}, "sites": [["Yb", "4g", 0, 0.3072, 0], ["P", "4i", 0.2135, 0, 0.413], ["O", "2c", 0, 0, 0.5], ["O", "4i", 0.3594, 0, 0.698], ["O", "8j", 0.2261, 0.1372, 0.236]], "relaxed_in": "r²SCAN", "starting_structure": "a calculated one from the Alexandria database"}, "ground_state": {"method": "r²SCAN", "program": "our DFT code", "energy_above_hull_meV_per_atom": 122, "magnetic_order": "none"}, "notes_on_the_results": {"notes": ["What a shell has below the lowest energy that is counted, as in the 2s bands of N, O and F, is left out, so its count can be short. That limit may run through a band here, so the marks and centres of P 3p and O 2p may depend on it.", "The rest of the states lies in shells that aren't named, such as most elements' outer s, or in no orbital, as between the atoms. At the conduction-band bottom it is so large that the named shells are a poor description. Most metals' empty p shells aren't projected on, so their neighbours' counts and shares take in part of that weight.", "The remaining notes are on the crystal's structure and ground state.", "Spin–orbit coupling takes the ground state's density of states at the Fermi level from 0.00 to 1.54 per eV per atom."]}, "run_times": {"this_property": ["Our DFT code, r²SCAN single point with density of states (11 atoms, 252 k-points, 1,200-point k-mesh for the density of states): 50 s on 16 vCPUs (Intel Xeon)."]}}